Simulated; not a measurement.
{"formula": "Nd3CuSnS7", "space_group": "P6_3", "property": "Pockels effect", "method": {"name": "r²SCAN perturbation theory for χ⁽²⁾, the Raman tensors, the Born charges and the vibrations at Γ, in a clamped cell at 0 K and at low optical frequency", "program": "Our DFT code, with our own scripts for combining those by Veithen, Gonze and Ghosez's formula", "known_error": "In our tests on ten bulk crystals with gaps over 1.5 eV in r²SCAN, a main entry was typically 16% from the measured one and 0.6 to 1.3 times it, but three or four times off against films of AlN and GaN, and other entries were rougher."}, "notes": ["r is in Voigt's notation, with x along a and z along c. Symmetry gives the entries that aren't listed, and all change sign in the inverted crystal.", "Each largest value is over all polarisations of the light and directions of the field. The field's sense, which isn't given, is the one that makes r positive, and its parts' signs follow that.", "A field E changes the refractive index n by −n³rE/2.", "Copper's filled 3d levels lie too high in r²SCAN, which often makes the gap far too narrow, so the electrons' response may be several times too large.", "Where a cation has a lone pair, as Pb, Bi and Sn can, r²SCAN can greatly overstate the polar distortion, as it did in PbTiO₃ and Sn₂P₂S₆.", "The tests that give the known error had no compound of Nd.", "The values leave out spin–orbit coupling.", "The remaining notes are on the crystal's structure and ground state.", "Nd is calculated as trivalent, with its 4f electrons held in the core, so their moment and levels are left out. Its PAW file is pslibrary's, regenerated with an added f projector that was set by agreement with VASP.", "r²SCAN puts Cu's and Ag's filled d levels too high, so such a compound's gap is typically 0.6 to 1.1 eV too narrow, and can close.", "The ground state's values with spin–orbit coupling are our DFT code's without it, plus the changes that VASP finds in r²SCAN, since our DFT code can't add it with our PAW files that hold 4f electrons in the core."], "values": {"largest_r_pm_per_V": 1.97, "largest_n3r_pm_per_V": 35.2, "largest_n3r_over_the_permittivity_along_the_field_pm_per_V": 2.28, "of_the_largest_r": {"light_polarised": "along c", "field": "along c", "electrons_part_pm_per_V": 0.39, "ions_part_pm_per_V": 1.58, "clamped_permittivity_along_the_field": 15.4, "vibrations_that_give_most": [{"frequency_cm-1": 156, "part_pm_per_V": 0.63, "kinetic_energy": "86% on Nd and 13% on S"}, {"frequency_cm-1": 214, "part_pm_per_V": -0.47, "kinetic_energy": "87% on S"}, {"frequency_cm-1": 118, "part_pm_per_V": 0.41, "kinetic_energy": "48% on Sn, 27% on Nd and 25% on S"}]}, "r_pm_per_V": {"r33": 1.97, "r13": -1.02, "r51": -0.52, "r41": -0.08}, "electrons_parts_pm_per_V": {"r33": 0.39, "r13": 0.16, "r51": 0.16, "r41": 0.0}, "ions_parts_pm_per_V": {"r33": 1.58, "r13": -1.17, "r51": -0.68, "r41": -0.08}, "refractive_indices_for_light_polarised": {"across c": 2.669, "along c": 2.614}}, "structure": {"cell": {"a": 10.079, "c": 6.232}, "sites": [["Nd", "6c", 0.144, 0.3589, 0], ["Cu", "2a", 0, 0, 0.0827], ["Sn", "2b", "1/3", "2/3", 0.4294], ["S", "2b", "1/3", "2/3", 0.8096], ["S", "6c", 0.0875, 0.568, 0.26], ["S", "6c", 0.1054, 0.2545, 0.5607]], "relaxed_in": "r²SCAN", "starting_structure": "a calculated one from the Materials Project"}, "ground_state": {"method": "r²SCAN", "program": "our DFT code", "energy_above_hull_meV_per_atom": 0, "magnetic_order_without_4f_moments": "none"}, "notes_on_the_results": {"notes": ["The electrons' response keeps r²SCAN's own gap, which is about 2.1 eV on its k-mesh, though a mesh can miss the band edges. The cell is clamped, as above its acoustic resonances, so the part that a piezoelectric strain adds is left out.", "The product n³r is largest for about the same light and field as r.", "The ratio of n³r to the clamped permittivity along the field is largest for about the same light and field as r."]}, "run_times": {"this_property": ["Our DFT code, r²SCAN DFPT Raman tensors and χ⁽²⁾ with their ground state (24 atoms, 36 k-points, 288-point k-mesh for the field's response in a reduced basis): 96 min on 32 vCPUs (Intel Xeon).", "Our DFT code, r²SCAN DFPT Γ-point phonons, permittivity and Born charges with their ground state (24 atoms, 45 k-points, 96-point k-mesh for the field's response in a reduced basis): 21 min on 16 vCPUs (AMD EPYC).", "Together these used 57 vCPU-hours."]}}